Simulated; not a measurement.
{"formula": "NiMn2O4", "space_group": "Fdd2", "property": "relaxed structure and formation energy", "method": {"name": "r²SCAN+U (U = 2.4 eV on Ni and 1.7 eV on Mn)", "program": "dft", "known_error": "On oxides and halides with a U in our tests, it missed measured formation enthalpies by 0.03 eV per atom and volumes by 1% on average. Its competing phases and elements may have used any of our builds. Put on one zero, their energies agreed within 0.13 meV per atom in nine of ten, but about one magnetic run in fifty ended in another state."}, "notes": ["A learned potential took the relaxation's first steps, and DFT finished it. No distortion of lower symmetry was looked for, except any that an order of spins or orbitals brings, so the crystal may be unstable against one.", "The hull is built from a list of measured and predicted phases of these elements, in the same method. Most of those were relaxed by a learned potential and then loosely by DFT, which in a few left the potential's cell as it was.", "The energies of the metals with a U, and of O₂, F₂ and Cl₂, each have a shift that is fitted to measured formation enthalpies.", "A label such as O1 counts that element's sites, in the structure's order.", "The formation energy is relative to Ni's fitted energy, Mn's fitted energy and O₂'s fitted energy.", "The relaxed crystal is itself among the listed phases, one from the Materials Project.", "In our tests on oxides, the gap in r²SCAN with a U missed measured ones by 0.5 eV on average, and was about as often too wide as too narrow.", "r²SCAN+U can choose the wrong magnetic order, or give one to a crystal that really has none."], "caution": "Some of these results are doubtful; see the notes after them.", "values": {"formation_energy_eV_per_atom": -1.739, "energy_above_hull_meV_per_atom": 68, "band_gap_eV": 1.49, "gap_is_direct": false, "least_direct_gap_eV": 1.57, "density_g_per_cm3": 5.13, "volume_Å3_per_atom": 10.76, "magnetic_order": "antiferromagnetic", "kind_of_order_is_decided_in_this_method": true, "net_moment_μB_per_formula_unit": 0.0, "dimensions_of_bonding": 3, "is_polar": true, "nearest_neighbours_Å": {"Mn–O": 1.92, "Ni–O": 1.97}, "neighbours": {"Ni": "4 O (2 at 1.97 and 2 at 1.99 Å) [NiO₄ tetrahedron, angles 102 to 129°]", "Mn": "6 O (4 at 1.92 to 1.94 and 2 at 2.25 to 2.32 Å) [MnO₆ octahedron, uneven bonds, angles 81 to 99°]", "O1": "3 Mn (1 at 1.93, 1 at 1.94 and 1 at 2.25 Å) and 1 Ni at 1.97 Å", "O2": "3 Mn (1 at 1.92, 1 at 1.93 and 1 at 2.32 Å) and 1 Ni at 1.99 Å"}, "shortest_distances_of_other_pairs_Å": {"Mn–Mn": 2.83, "Ni–Mn": 3.2, "Ni–Ni": 3.68}, "lowest_mixture_of_other_formulas": [{"formula": "Mn3O4", "space_group": "I4_1/amd", "share_of_atoms": 0.5, "formation_energy_eV_per_atom": -2.061}, {"formula": "NiMnO3", "space_group": "R-3", "share_of_atoms": 0.357, "formation_energy_eV_per_atom": -1.655, "structure_is_from": "the Materials Project"}, {"formula": "NiO", "space_group": "Fm-3m", "share_of_atoms": 0.143, "formation_energy_eV_per_atom": -1.234, "structure_is_from": "the Materials Project"}], "energy_above_that_mixture_meV_per_atom": 59}, "measured": ["Measured on NiMn2O4 (phase not stated): saturation moment per atom 0.05 μB (4.2 K, cation distribution parameter y = 0.74).", "Measured on NiMn2O4 (Fd-3m): saturation moment per atom 0.0943 μB (cation distribution parameter y = 0.80).", "Measured on NiMn2O4 (spinel, Fd-3m): saturation moment per atom 0.25 μB.", "Measured on Mn2NiO4 (Fd-3m): volume 10.77 Å³/atom (diffraction)."], "structure": {"cell": {"a": 8.3, "b": 9.401, "c": 7.722}, "sites": [["Ni", "8a", 0, 0, 0], ["Mn", "16b", 0.1168, 0.127, 0.6083], ["O", "16b", 0.0999, 0.115, 0.3593], ["O", "16b", 0.1152, 0.3798, 0.1059]], "relaxed_in": "r²SCAN+U (U = 2.4 eV on Ni and 1.7 eV on Mn)", "before_relaxation": {"source": "a calculated one from the Materials Project", "space_group": "Fdd2", "cell": {"a": 8.352, "b": 9.452, "c": 8.053}, "sites": [["Ni", "8a", 0, 0, 0], ["Mn", "16b", 0.1212, 0.1256, 0.6166], ["O", "16b", 0.1061, 0.1163, 0.3726], ["O", "16b", 0.1139, 0.3787, 0.1091]]}}, "notes_on_the_results": {"notes": ["Through its 4 O, Ni shares corners with 12 Mn. Through its 6 O, Mn shares edges with 6 Mn, and corners with 6 Ni.", "The crystal lies 68 meV per atom above another structure of this formula, one built by analogy with a form of NiAl₂O₄, in space group P4_122. That structure has a formation energy of −1.807 eV per atom and 10.7 Å³ per atom, and is listed with 28 atoms in its primitive cell. On its own mesh of k-points, that structure's gap is 1.2 eV in r²SCAN+U (a full calculation may find another magnetic order, and a gap that differs by about 1 eV).", "Occupations of the d shells' natural orbitals, out of 1 for each spin, with U = 1.7 eV on Mn and 2.4 eV on Ni: Ni, majority 1.00 × 3, 0.99 × 2 and minority 1.00, 0.99 × 2, 0.13, 0.11; Mn, majority 1.00, 0.99 × 2, 0.98, 0.46 and minority 0.26, 0.14, 0.09, 0.07 × 2.", "The electrons with a U may settle in several states, and this is the lowest that a search found in this cell.", "The band gap is indirect, from a point near k = (0.6, 0.38, 0.07) to a point near k = (0.97, 0.48, 0). The least direct gap lies at a point near k = (0.92, 0.5, 0). Here k is in the reciprocal axes of the conventional cell."]}, "run_times": {"relaxation_and_ground_state": ["The learned potential PET-OMat, first guess at the structure, which DFT may not use (14 atoms): 13 s on 4 vCPUs (AMD EPYC).", "r²SCAN+U single point, 18 runs (14 atoms, spin-polarised): from 15 s to 52 s (both of those: 4×4×4 k-mesh, light settings) on 4 vCPUs (Intel Xeon), summing to 9.3 min.", "r²SCAN+U single point, 6 runs (spin-polarised): from 8 s (28 atoms, 32 k-points, light settings) to 52 s (14 atoms, 256 k-points) on 16 vCPUs, summing to 2.0 min.", "r²SCAN+U search for the lowest filling of the orbitals, 2 runs (14 atoms, 16 k-points, spin-polarised, light settings): 22 to 98 s each on 4 vCPUs (Intel Xeon).", "r²SCAN+U relaxation, 4 runs (14 atoms, spin-polarised): from 11 s (4×4×4 k-mesh, 7 steps) to 31 s (5×5×5 k-mesh, 8 steps) on 16 vCPUs, summing to 95 s.", "r²SCAN+U single point with band energies, 3 runs (14 atoms, 256 k-points, spin-polarised): from 20 s (bands at 134 k-points) to 43 s (bands at 66 k-points) on 16 vCPUs, summing to 96 s.", "Together these used 2.2 vCPU-hours."]}}